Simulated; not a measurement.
{"film": "amorphous In–Ga–Zn oxide (In:Ga:Zn = 2:1:3)", "defect": "an oxygen vacancy", "method": "Plane-wave PAW DFT in VASP 6.6.1, with the potentials In_d, Ga_d_GW, Zn, O and H, at 450 eV, in a periodic amorphous cell of about 72 metal atoms, made self-consistent at the one k-point (¼, ¼, ¼). Each run begins with a rough one in PBEsol, which in a charged cell gives a BRMIX warning, as it starts from neutral atoms. Every run is a single point at a structure that r²SCAN relaxed in our DFT code, in a cell that a learned potential had quenched. A defect's structure is a minimum from a search about one site. It needn't be the lowest there, nor its charge the stable one. The cell has one defect for about 100 O, and a uniform background cancels any charge. Its O are matched to the perfect film's by the least movement, which also names any vacant site, and a distance from the defect is from the nearest of that site and its H. The O K edge is the absorption of X-rays by one O's 1s electron, in the dipole approximation, as the mean of three polarisations. The cell is made self-consistent, without spin, with a whole 1s electron or half of one taken from that O and from the cell, in the meta-GGA r²SCAN or LAK. With that density held, the empty levels are found at four special k-points. A line's energy is its level, plus the cost in total energy of the whole hole in the same functional, plus one constant for each method, which puts crystalline ZnO's highest peak at 537.6 eV, the median of seven published spectra, which span 1.1 eV. Lines are Gaussians, 1 eV wide at half height, and there are no vibrations or excitations of a second electron. Everything is for 528 to 548 eV. The edge is where the cross-section first reaches 0.25 Mb, the mean energy is weighted by it, and a peak is a maximum that stands out by 3% of the highest. An initial-state shift is the depth of r²SCAN's 1s level with no hole, less the mean in the perfect cell. For that, the levels of the half of the atoms that lie furthest from the defect are aligned with the perfect cell's. The O is the hydroxyl's, or at a vacancy the one within 4 Å whose level the vacancy changes most, up or down. It's compared with the O at the same site of the perfect film. A film's spectrum would be the mean over all its O. The initial-state shifts aren't corrected for the charged defect's periodic images or background. In, Ga and Zn count as bonded to O within 2.65, 2.35 and 2.5 Å, and to H within 2.45, 2.2 and 2.25, and H to O within 1.3.", "film's_making": "The film is modelled by 7 cubic, periodic and stoichiometric cells of 162 atoms, with no surface and no hydrogen of their own. A learned potential cooled each from a melt, at 10 K/ps from 1,900 to 700 K, at no pressure. 3 more of this film's cells were dropped for beginning to crystallise. r²SCAN relaxed the cells to zero pressure, though a cube keeps a shear stress of about 1 GPa, and aged them: it put a vacancy (neutral, and +2) or a proton at each O, or a hydride beside each metal atom, relaxed, undid that and relaxed again, and kept any form that was over 0.04 eV lower with no O–O or metal–metal bond. A wider search can still find lower ones. A sputtered or ALD film isn't made so, and its structure may differ.", "known_errors": "At three sites in r²SCAN with a whole hole, a 3×3×3 mesh in place of the four k-points changed the cross-section by 1% on average, and moved the edge and peaks by at most 0.1 eV, though a faint peak can come or go. No larger cell was tried, and no second code has repeated a spectrum.", "lab_check": "Six measured peaks of crystalline β-Ga₂O₃, In₂O₃ and Mg(OH)₂ were compared with our nearest ones. On the scale that we had fixed beforehand, from the highest peaks of ZnO and MgO, r²SCAN's with a whole hole were 1.0 eV off on average, or 30% of the peaks' spacing, which misses our bar of 15%. That matched different peaks of MgO, so after seeing the spectra we set the scale here on ZnO alone. On it the miss is 0.5 eV (15%) with a whole hole in either functional, which is no fresh test. Half a hole does as well on the oxides, but gives no separate first peak in the hydroxide. The heights weren't checked, and we found no measured spectrum of a film like these or of a defect.", "series": "O K edges: oxygen vacancies in amorphous In–Ga–Zn oxide (In:Ga:Zn = 2:1:3)", "cell": {"name": "cell 4, site 109", "atoms_with_no_defect": "In24 Ga12 Zn36 O90", "side_Å": 12.63, "film's_density_g/cm³": 6.06}, "charge": "+2", "metals_about_the_vacant_site_in_the_perfect_film": "GaZn3", "atoms_within_4_Å_of_the_defect_or_described_below,_by_their_numbers_in_this_cell,_xyz_in_Å": "the vacant site: 0.00 0.00 0.00; Zn 47: -2.06 -0.58 -0.84; Zn 55: 2.37 -0.15 -0.21; O 126: -0.83 -0.38 -2.33; Zn 36: 0.04 -0.60 2.48; O 113: 0.28 2.74 0.59; O 150: -2.29 1.53 -0.65; O 89: -1.83 -0.44 2.15; Ga 30: -0.89 2.72 -0.78; O 102: -1.89 -2.35 0.05; O 135: 2.62 1.65 -0.57; O 151: 2.28 -0.84 -2.02; O 121: 0.61 1.11 3.04; O 76: 0.45 -2.42 2.25; O 91: 2.90 -1.31 1.13; Zn 50: -0.31 -3.30 0.63; O 82: 0.12 2.48 -2.36; Ga 29: -0.22 2.64 2.33; Zn 44: 0.70 -0.93 -3.34; O 130: 0.85 -3.50 -1.00; In 5: -1.63 1.20 -3.27", "O": "atom 91", "is": "the most changed O within 4 Å", "neighbours_(and_how_many_O_each_metal_has)": "Zn at 1.85 Å (3 O), Zn at 1.93 Å (4 O), In at 2.07 Å (5 O)", "from_the_defect_Å": 3.37, "in_the_perfect_film": "Zn at 1.93 Å (4 O), Zn at 1.95 Å (5 O), In at 2.05 Å (5 O)", "moved_from_there_Å": 0.13, "initial-state_shift_in_r²SCAN_eV": 0.3, "of_which_the_change_from_the_perfect_film_eV": 0.49, "absorption_in_the_perfect_film": {"cross-section_in_Mb_at_every_0.5_eV_from_528_eV": {"r²SCAN, whole hole": "0.00 0.00 0.00 0.00 0.02 0.08 0.16 0.25 0.36 0.52 0.67 0.79 0.90 1.01 0.96 0.79 0.78 0.90 0.93 0.78 0.59 0.50 0.47 0.47 0.50 0.47 0.41 0.37 0.33 0.29 0.26 0.27 0.28 0.28 0.30 0.32 0.35 0.38 0.39 0.45 0.49", "r²SCAN, half a hole": "0.00 0.00 0.00 0.01 0.05 0.11 0.20 0.28 0.39 0.51 0.61 0.74 0.88 0.99 0.95 0.90 0.97 1.17 1.23 1.00 0.77 0.66 0.63 0.67 0.67 0.59 0.52 0.47 0.41 0.34 0.33 0.33 0.31 0.32 0.34 0.37 0.40 0.40 0.45 0.50 0.52", "LAK, whole hole": "0.00 0.00 0.00 0.00 0.03 0.10 0.17 0.25 0.36 0.53 0.69 0.81 0.90 0.99 0.93 0.75 0.76 0.87 0.90 0.75 0.56 0.47 0.45 0.46 0.47 0.45 0.39 0.35 0.32 0.28 0.25 0.26 0.27 0.28 0.30 0.32 0.35 0.38 0.40 0.45 0.47"}, "peaks_in_eV_(and_Mb)": {"r²SCAN, whole hole": "534.6 (1.02), 536.8 (0.94), 540.0 (0.50)", "r²SCAN, half a hole": "534.6 (1.00), 536.8 (1.25), 539.7 (0.68)", "LAK, whole hole": "534.6 (1.00), 536.8 (0.90)"}, "edge_eV": {"r²SCAN, whole hole": 531.52, "r²SCAN, half a hole": 531.29, "LAK, whole hole": 531.51}, "mean_energy_eV": {"r²SCAN, whole hole": 538.25, "r²SCAN, half a hole": 538.4, "LAK, whole hole": 538.21}}, "absorption_with_the_defect": {"cross-section_in_Mb_at_every_0.5_eV_from_528_eV": {"r²SCAN, whole hole": "0.00 0.00 0.00 0.00 0.00 0.02 0.06 0.17 0.43 0.82 0.96 0.89 0.87 0.90 0.89 0.71 0.56 0.60 0.71 0.75 0.69 0.56 0.45 0.43 0.45 0.48 0.51 0.52 0.48 0.39 0.31 0.28 0.29 0.29 0.29 0.30 0.35 0.40 0.42 0.40 0.41", "r²SCAN, half a hole": "0.00 0.00 0.00 0.00 0.01 0.04 0.11 0.24 0.47 0.73 0.84 0.89 0.94 1.01 1.01 0.83 0.74 0.81 0.89 0.92 0.83 0.67 0.58 0.57 0.60 0.64 0.65 0.63 0.55 0.43 0.36 0.35 0.34 0.32 0.32 0.36 0.41 0.44 0.43 0.41 0.44", "LAK, whole hole": "0.00 0.00 0.00 0.00 0.01 0.03 0.09 0.23 0.56 0.85 0.86 0.81 0.84 0.90 0.87 0.67 0.54 0.57 0.68 0.72 0.68 0.54 0.43 0.41 0.43 0.46 0.49 0.51 0.46 0.37 0.30 0.27 0.28 0.28 0.28 0.30 0.35 0.40 0.41 0.40 0.41"}, "peaks_in_eV_(and_Mb)": {"r²SCAN, whole hole": "532.9 (0.96), 534.7 (0.92), 537.4 (0.75), 541.4 (0.52)", "r²SCAN, half a hole": "534.7 (1.03), 537.4 (0.92), 540.9 (0.65), 546.5 (0.45)", "LAK, whole hole": "532.7 (0.89), 534.7 (0.91), 537.5 (0.72), 541.4 (0.51)"}, "edge_eV": {"r²SCAN, whole hole": 531.71, "r²SCAN, half a hole": 531.53, "LAK, whole hole": 531.55}, "mean_energy_eV": {"r²SCAN, whole hole": 538.31, "r²SCAN, half a hole": 538.42, "LAK, whole hole": 538.25}}, "change_from_the_perfect_film_eV": {"edge": {"r²SCAN, whole hole": 0.18, "r²SCAN, half a hole": 0.24, "LAK, whole hole": 0.04}, "mean energy": {"r²SCAN, whole hole": 0.06, "r²SCAN, half a hole": 0.02, "LAK, whole hole": 0.04}}, "run_times": ["r²SCAN ground state, with core levels and field gradients, in VASP, 2 runs (161 to 162 atoms): 672 to 1,136 s each on 16 vCPUs (AMD EPYC, Intel Xeon).", "r²SCAN single point with a core hole, and its absorption at that density, in VASP, 2 runs (161 to 162 atoms): 1,703 to 1,883 s each on 16 vCPUs (AMD EPYC, Intel Xeon).", "r²SCAN single point with half a core hole, and its absorption at that density, in VASP, 2 runs (161 to 162 atoms): 1,745 to 1,891 s each on 16 vCPUs (AMD EPYC).", "LAK single point with a core hole, and its absorption at that density, in VASP, 2 runs (161 to 162 atoms): 1,358 to 7,666 s each on 16 vCPUs (AMD EPYC).", "LAK ground state, with core levels and field gradients, in VASP, 2 runs (161 to 162 atoms): 451 to 457 s each on 16 vCPUs (AMD EPYC)."]}